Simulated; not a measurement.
{"formula": "Cs2SnSe2S", "space_group": "C2/m", "property": "vacancy", "of": {"defect": "Cs vacancy", "site": ["Cs", "4i", 0.297, 0, 0.1773], "charge": 0}, "method": {"name": "r²SCAN+rVV10 supercell, relaxed in a fixed cell", "program": "dft", "known_error": "In 25 pure metals the vacancy's energy was 0.3 eV from the measured one on average and up to 1.1 eV off, and five vacancies other than O's in compounds with a gap were 0.2 to 1.1 eV too low; no alloy or metallic compound was checked, and of magnetic compounds only two oxides, whose O vacancies were 0.3 and 0.9 eV too high."}, "notes": ["It is in a supercell of 60 atoms that repeats every 10.5 Å.", "In the compound the chemical potential of Cs is at most its element's, and wherever it is lower, the vacancy costs less by as much.", "This functional tends to spread holes that may really be localised, with a distortion and a deep level, and no starting structure was made to localise a single one.", "Only the neutral defect was calculated, though in a crystal with a gap a charged one may cost less.", "An element's sites are numbered in the order in which the structure lists them.", "The values leave out spin–orbit coupling.", "The remaining notes are on the crystal's structure and ground state.", "The gap in r²SCAN+rVV10 is typically 20 to 30% too narrow, by our tests."], "values": {"formation_energy_with_its_atom_put_in_its_element_eV": 4.35, "the_same_with_no_atom_moved_eV": 4.5, "element_as": "bcc Cs (space group Im-3m)", "change_of_net_moment_muB": 0.8}, "structure": {"cell": {"a": 14.584, "b": 7.39, "c": 10.487, "beta": 125.62}, "sites": [["Cs", "4i", 0.0826, 0, 0.3541], ["Cs", "4i", 0.297, 0, 0.1773], ["Sn", "4i", 0.3818, 0, 0.8129], ["Se", "4i", 0.1953, 0, 0.7662], ["Se", "4i", 0.3925, 0, 0.5868], ["S", "4g", 0, 0.254, 0]], "relaxed_in": "r²SCAN+rVV10", "starting_structure": "a calculated one, made by putting other elements into a structure from the Materials Project or the Crystallography Open Database and relaxing it with the learned potential PET-OMat"}, "ground_state": {"method": "r²SCAN+rVV10", "program": "dft", "energy_above_hull_meV_per_atom": 0, "magnetic_order": "none"}, "notes_on_the_results": {"notes": ["Of the sites that DFT relaxed, the cheapest is Cs2.", "Relaxing moves the nearest atoms: 5 Se by up to 0.41 Å outwards; 2 S by 0.04 Å outwards.", "The crystal's gap in r²SCAN+rVV10 is 2.39 eV, and the vacancy leaves 1.0 holes in the valence band or near it.", "A learned potential (PET-OMat) gave DFT its first guesses, and found no other low minimum by pushing the atoms around this vacancy. From the undistorted crystal, DFT reached the same energy. Also relaxed: Cs1, 0.04 eV higher (its largest move is Cs's 0.26 Å)."]}, "run_times": {"this_property": ["The learned potential PET-OMat, relaxations of a supercell with a vacancy (59 atoms, 2 defect positions): 1.7 min on 16 vCPUs (AMD EPYC).", "r²SCAN+rVV10 relaxation in a fixed cell, 7 runs (6 k-points): from 44 s (59 atoms, 6 steps) to 2.5 min (59 atoms, spin-polarised, 5 steps) on 16 vCPUs (Intel Xeon), summing to 11 min.", "r²SCAN+rVV10 single point, 10 runs (59 atoms, spin-polarised): from 35 s to 2.4 min (both of those: 6 k-points) on 16 vCPUs, summing to 14 min.", "r²SCAN+rVV10 single point, 2 runs (12 atoms): 17 s (30 k-points) and 21 s (45 k-points) on 4 vCPUs (Intel Xeon).", "Together these used 7.1 vCPU-hours.", "Its runs, timed or not, include those on the perfect crystal, but not any shared ones behind its element's energy."]}}